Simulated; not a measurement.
{"material": "amorphous SiO₂/largely crystalline HfO₂ with an oxide layer of 75% Ge and 25% Po", "family": "dipole layers between amorphous silica and largely crystalline hafnia", "design": {"dopant": "Po", "codopant": "Ge", "share": 75}, "added_cations_1e14_per_cm2": {"Ge": 5.44, "Po": 1.81}, "method": "Learned potentials made this structure. NEP89 quenched the two films, and PET-MAD relaxed them, and then, with every mass set to 25 u, melted the middle of the stack at 5000 K, held it at 3200 K for 4.5 ps, cooled it to 1400 K in 9 ps and then to 100 K, and relaxed it. r²SCAN at 500 eV (PAW, Γ point, dipole correction) then relaxed it for up to 12 steps, towards 0.12 eV/Å. Atoms tagged 0 stayed where the potentials put them, and those tagged 2 moved as one body. The undoped stacks' and crystalline oxides' values were calculated beforehand in the DFT code, with the same PAW files. A threshold shift is the vacuum step of a blank, which is the same stack with a layer of HfO₂, less this stack's.", "check_against_measurements": "This method missed its check: for six elements, differences between mean shifts were 0.32 V off, where 0.25 was allowed and predicting no change gives 0.44. That supports a large change's direction, and not its size. The other quantities are unchecked. No measured shift was compared for Ge. No measured shift was compared for Po.", "limits": "There is no silicon channel, gate metal or fixed charge, and the layer was put at the interface by hand. The potentials have no explicit long-range electrostatics. PET-MAD's energies favour large dipoles more than r²SCAN's do, so it probably exaggerates differences between layers. The slab's free faces can set its gap. The melt's height is fixed by an assumed volume for each oxide, which the added thickness mostly repeats.", "note": "This is one small glass. Its step scatters from glass to glass by 0.6 to 1.2 V, depending on the layer, so only the mean of many is a prediction. A state's shares are as the DFT code divides it among the atoms, and another division would give other shares.", "zero_of_the_shifts": "The blank only adds HfO₂ to HfO₂, which should shift nothing, yet its vacuum step lies 0.26 ± 0.05 V from that of the stack with no layer, for an unknown cause. So the zero of these shifts is unsure by about that much, and those from the blank were mostly more negative than the measured ones.", "threshold_shift_of_all_cells_V": {"mean": -0.609, "standard_error": 0.074, "cells": 126, "mean_from_the_stack_with_no_layer": -0.348}, "r2SCAN": {"vacuum_step_hafnia_less_silica_eV": -0.795, "slab_gap_eV": 3.4, "highest_filled_state_shares": {"Si": 0.0, "O": 0.95, "Hf": 0.05, "Ge": 0.0, "Po": 0.0}, "lowest_empty_state_shares": {"Si": 0.0, "O": 0.45, "Hf": 0.02, "Ge": 0.03, "Po": 0.5}, "threshold_shift_V": -0.166, "largest_force_left_eV_per_angstrom": 0.16, "dopants": {"Ge": {"effective_coordination_number": 4.12, "oxygen_bond_angstrom": 1.763, "share_of_its_oxygens_on_Si": 0.3, "share_of_its_oxygens_on_Hf": 0.48}, "Po": {"effective_coordination_number": 3.03, "oxygen_bond_angstrom": 2.005, "share_of_its_oxygens_on_Si": 0.17, "share_of_its_oxygens_on_Hf": 0.33}}, "Si_O_Si_bridges": 43, "oxygens_on_one_Si": 10, "O_O_bonds": 0}, "structure_from_the_learned_potentials": {"cell_angstrom": [10.5, 10.5, 29.0], "elements": "Si O Si O O Si Si O Si O O O O Si O Si O O O O Si O Si O O Si Si Si O O O O Si O O Si O O O Si O O O Si O Si O O O O O O O Si Si O O O O O O O Si Si Si O Si O O Si O O Hf Hf Hf Hf Hf O O O Hf Hf O Hf Hf O O O O O O Hf O O O O O O Hf Hf O Hf O O O O O O Hf O O O Hf O Hf O Hf Hf O O O O O Hf O Hf O O O O O Hf Hf O Hf Hf O O O O O O O O O Ge O O Ge Ge O O Ge Po O O O O Po O O Ge O O O Ge O O", "tags": "111100101001000000000101111000010101001010100010101100110001111111110011222122222111221121121212111112121112121222121121221212121221122121112122111111111111111111111111", "positions_angstrom": [[7.092, 4.753, 8.866], [5.473, 2.222, 11.566], [1.623, 1.922, 10.931], [9.271, 6.272, 18.347], [0.617, 8.298, 5.534], [5.634, 7.336, 8.215], [5.485, 3.814, 11.153], [6.863, 6.361, 8.665], [10.243, 4.887, 16.041], [8.092, 10.269, 7.611], [0.619, 5.64, 5.67], [4.853, 7.952, 9.488], [3.835, 1.949, 5.044], [0.667, 4.243, 6.5], [4.625, 6.351, 7.389], [8.202, 0.136, 6.016], [4.425, 3.103, 7.286], [7.179, 9.641, 5.204], [0.771, 4.534, 8.099], [8.822, 2.155, 8.245], [4.677, 1.736, 8.124], [5.785, 4.08, 9.57], [8.435, 2.931, 6.878], [2.49, 9.319, 9.522], [6.662, 4.537, 12.007], [2.538, 4.828, 11.118], [4.33, 1.22, 10.985], [1.352, 7.004, 6.13], [7.817, 1.752, 5.893], [5.42, 7.312, 5.043], [9.778, 3.491, 6.178], [10.377, 9.74, 10.103], [3.579, 0.453, 5.687], [8.521, 8.202, 10.953], [2.006, 3.444, 6.068], [3.816, 8.856, 10.339], [9.753, 10.49, 5.536], [1.272, 7.04, 7.764], [2.328, 5.804, 9.83], [5.799, 8.831, 5.609], [4.685, 10.153, 10.853], [2.869, 7.014, 5.582], [2.931, 1.399, 11.763], [7.788, 0.97, 8.659], [6.238, 1.427, 8.448], [0.658, 9.84, 6.032], [8.274, 4.405, 9.948], [2.009, 0.063, 5.478], [10.232, 6.404, 9.768], [0.725, 9.852, 7.641], [7.954, 0.306, 10.098], [10.496, 3.751, 14.854], [3.978, 0.544, 7.265], [3.627, 3.347, 5.89], [9.632, 7.005, 11.148], [1.413, 1.217, 9.477], [5.976, 8.555, 7.202], [4.214, 4.76, 5.291], [7.401, 4.099, 7.401], [1.952, 5.611, 12.405], [9.007, 5.762, 12.022], [3.966, 1.861, 9.541], [8.24, 4.379, 11.592], [1.009, 5.93, 8.892], [8.954, 9.79, 10.881], [4.065, 4.484, 11.457], [1.131, 10.148, 9.168], [8.735, 3.014, 12.302], [4.566, 9.791, 5.126], [4.319, 6.324, 5.786], [8.852, 10.44, 12.367], [1.671, 3.522, 10.78], [6.862, 4.422, 22.425], [9.449, 2.669, 23.524], [4.199, 9.671, 23.517], [2.538, 4.342, 18.513], [9.451, 9.668, 23.521], [8.302, 0.922, 23.949], [5.453, 6.17, 21.941], [2.731, 6.171, 22.136], [1.615, 4.422, 22.428], [5.289, 6.081, 19.717], [6.727, 2.8, 18.326], [0.02, 2.651, 19.82], [9.448, 6.167, 23.523], [5.493, 4.424, 23.9], [8.844, 9.687, 18.51], [4.141, 7.821, 19.628], [0.242, 7.924, 23.89], [5.124, 0.606, 15.876], [1.381, 4.309, 20.231], [1.615, 7.922, 22.42], [1.675, 2.261, 18.457], [8.301, 4.422, 23.952], [1.216, 9.912, 18.431], [0.242, 4.417, 23.898], [2.46, 7.989, 16.612], [1.33, 0.855, 20.41], [2.456, 8.188, 18.544], [4.246, 2.306, 16.041], [4.152, 5.596, 17.777], [6.864, 7.917, 22.422], [7.804, 0.737, 16.544], [2.728, 2.674, 22.14], [6.55, 0.842, 20.112], [5.517, 6.846, 15.576], [9.381, 4.381, 19.975], [0.204, 2.664, 21.942], [5.279, 2.764, 19.755], [7.983, 6.168, 22.13], [6.58, 7.988, 20.215], [5.45, 2.68, 21.941], [6.866, 0.922, 22.422], [2.728, 9.672, 22.129], [10.315, 9.688, 19.913], [5.491, 0.923, 23.889], [7.978, 1.085, 18.528], [5.212, 9.693, 19.725], [8.302, 7.914, 23.949], [9.341, 7.878, 20.19], [7.978, 2.673, 22.135], [3.052, 7.925, 23.947], [9.333, 1.024, 20.14], [4.199, 2.673, 23.526], [1.322, 8.031, 20.294], [1.613, 0.921, 22.422], [2.418, 2.081, 15.38], [3.052, 0.92, 23.948], [4.036, 2.825, 17.914], [0.201, 9.673, 21.936], [5.493, 7.922, 23.893], [7.969, 7.84, 18.636], [8.076, 4.473, 18.405], [3.051, 4.425, 23.957], [4.2, 6.172, 23.526], [0.075, 6.186, 19.848], [5.451, 9.667, 21.934], [3.632, 9.979, 18.379], [1.691, 6.234, 18.576], [6.6, 4.438, 20.281], [0.208, 6.167, 21.943], [4.004, 1.114, 20.052], [0.242, 0.917, 23.896], [7.975, 9.669, 22.14], [0.808, 4.241, 17.144], [1.926, 7.359, 12.435], [0.212, 6.358, 15.524], [9.938, 1.155, 14.44], [1.881, 6.934, 15.414], [9.516, 1.513, 12.808], [0.423, 1.497, 11.85], [3.31, 8.008, 11.614], [6.518, 10.135, 16.26], [7.374, 7.308, 14.912], [8.137, 7.968, 16.556], [9.291, 2.601, 18.14], [2.048, 7.965, 14.03], [6.727, 6.105, 18.318], [0.46, 2.1, 15.969], [0.31, 7.767, 11.953], [4.04, 4.421, 19.972], [2.505, 0.75, 19.049], [5.153, 3.974, 15.486], [6.617, 9.172, 14.754], [6.283, 9.46, 17.951], [4.53, 5.494, 16.062], [2.941, 5.533, 15.305], [8.674, 4.765, 16.421]]}, "structure_after_r2SCAN": {"cell_angstrom": [10.5, 10.5, 29.0], "elements": "Si O Si O O Si Si O Si O O O O Si O Si O O O O Si O Si O O Si Si Si O O O O Si O O Si O O O Si O O O Si O Si O O O O O O O Si Si O O O O O O O Si Si Si O Si O O Si O O Hf Hf Hf Hf Hf O O O Hf Hf O Hf Hf O O O O O O Hf O O O O O O Hf Hf O Hf O O O O O O Hf O O O Hf O Hf O Hf Hf O O O O O Hf O Hf O O O O O Hf Hf O Hf Hf O O O O O O O O O Ge O O Ge Ge O O Ge Po O O O O Po O O Ge O O O Ge O O", "tags": "111100101001000000000101111000010101001010100010101100110001111111110011222122222111221121121212111112121112121222121121221212121221122121112122111111111111111111111111", "positions_angstrom": [[7.085, 4.756, 8.857], [5.51, 2.211, 11.511], [1.62, 1.903, 11.083], [8.72, 6.919, 18.656], [0.617, 8.298, 5.534], [5.634, 7.336, 8.215], [5.491, 3.809, 11.131], [6.863, 6.361, 8.665], [9.699, 5.458, 16.283], [8.092, 10.269, 7.611], [0.619, 5.64, 5.67], [4.822, 7.93, 9.489], [3.835, 1.949, 5.044], [0.667, 4.243, 6.5], [4.625, 6.351, 7.389], [8.202, 0.136, 6.016], [4.425, 3.103, 7.286], [7.179, 9.641, 5.204], [0.771, 4.534, 8.099], [8.822, 2.155, 8.245], [4.677, 1.736, 8.124], [5.776, 4.085, 9.548], [8.435, 2.931, 6.878], [2.479, 9.333, 9.542], [6.672, 4.52, 11.983], [2.518, 4.834, 11.208], [4.356, 1.206, 10.966], [1.352, 7.004, 6.13], [7.817, 1.752, 5.893], [5.42, 7.312, 5.043], [9.778, 3.491, 6.178], [10.359, 9.732, 10.109], [3.579, 0.453, 5.687], [8.522, 8.236, 11.004], [2.006, 3.444, 6.068], [3.804, 8.85, 10.357], [9.753, 10.49, 5.536], [1.272, 7.04, 7.764], [2.243, 5.787, 9.911], [5.799, 8.831, 5.609], [4.71, 10.139, 10.826], [2.869, 7.014, 5.582], [2.992, 1.379, 11.792], [7.788, 0.97, 8.659], [6.238, 1.427, 8.448], [0.658, 9.84, 6.032], [8.273, 4.418, 9.918], [2.009, 0.063, 5.478], [10.176, 6.442, 9.72], [0.725, 9.852, 7.641], [7.966, 0.324, 10.109], [9.852, 4.255, 15.136], [3.978, 0.544, 7.265], [3.627, 3.347, 5.89], [9.63, 7.026, 11.135], [1.347, 1.22, 9.62], [5.976, 8.555, 7.202], [4.214, 4.76, 5.291], [7.401, 4.099, 7.401], [2.068, 5.655, 12.533], [9.01, 5.778, 11.989], [3.944, 1.842, 9.531], [8.249, 4.404, 11.558], [0.978, 5.936, 8.901], [8.958, 9.818, 10.919], [4.063, 4.458, 11.444], [1.116, 10.16, 9.191], [8.817, 3.031, 12.177], [4.566, 9.791, 5.126], [4.319, 6.324, 5.786], [8.892, 10.484, 12.407], [1.633, 3.513, 10.961], [6.279, 5.076, 22.714], [8.866, 3.322, 23.813], [3.616, 10.325, 23.805], [1.962, 4.99, 18.778], [8.868, 10.322, 23.81], [7.72, 1.576, 24.238], [4.87, 6.823, 22.23], [2.148, 6.824, 22.425], [1.032, 5.075, 22.717], [4.717, 6.729, 20.006], [6.164, 3.446, 18.629], [-0.549, 3.303, 20.1], [8.866, 6.821, 23.812], [4.91, 5.078, 24.189], [8.278, 10.338, 18.83], [3.559, 8.472, 19.849], [-0.34, 8.577, 24.179], [4.58, 1.231, 16.169], [0.806, 4.966, 20.498], [1.033, 8.576, 22.709], [1.105, 2.902, 18.737], [7.718, 5.075, 24.241], [0.642, 10.563, 18.686], [-0.341, 5.071, 24.186], [1.785, 8.618, 16.782], [0.764, 1.488, 20.691], [1.874, 8.834, 18.752], [3.683, 2.914, 16.342], [3.641, 6.24, 18.097], [6.282, 8.57, 22.71], [7.287, 1.372, 16.827], [2.145, 3.327, 22.429], [5.977, 1.488, 20.403], [5.026, 7.399, 15.832], [8.807, 5.021, 20.257], [-0.379, 3.317, 22.231], [4.705, 3.418, 20.053], [7.4, 6.821, 22.419], [5.988, 8.643, 20.509], [4.867, 3.333, 22.229], [6.283, 1.575, 22.711], [2.145, 10.326, 22.417], [9.758, 10.334, 20.204], [4.909, 1.577, 24.178], [7.407, 1.731, 18.833], [4.629, 10.34, 20.008], [7.719, 8.568, 24.238], [8.779, 8.525, 20.504], [7.395, 3.327, 22.424], [2.469, 8.579, 24.236], [8.766, 1.686, 20.426], [3.616, 3.327, 23.815], [0.767, 8.691, 20.534], [1.03, 1.575, 22.711], [1.821, 2.669, 15.72], [2.469, 1.574, 24.236], [3.473, 3.466, 18.191], [-0.382, 10.326, 22.225], [4.91, 8.576, 24.182], [7.413, 8.488, 18.966], [7.522, 5.121, 18.683], [2.469, 5.078, 24.246], [3.618, 6.826, 23.815], [-0.476, 6.834, 20.135], [4.868, 10.321, 22.222], [3.058, 10.63, 18.64], [1.143, 6.878, 18.84], [6.024, 5.092, 20.56], [-0.375, 6.82, 22.232], [3.432, 1.756, 20.334], [-0.341, 1.57, 24.185], [7.392, 10.322, 22.428], [0.237, 4.855, 17.412], [1.932, 7.4, 12.54], [-0.273, 6.871, 15.633], [9.637, 1.527, 14.599], [1.406, 7.434, 15.612], [9.506, 1.573, 12.879], [0.558, 1.447, 12.166], [3.299, 8.058, 11.678], [5.987, 10.773, 16.546], [6.896, 7.918, 15.29], [7.646, 8.63, 16.898], [8.728, 3.246, 18.409], [1.877, 8.153, 14.087], [6.175, 6.761, 18.613], [-0.135, 2.615, 16.19], [0.351, 7.731, 11.912], [3.458, 5.061, 20.262], [1.934, 1.394, 19.327], [4.686, 4.538, 15.825], [6.103, 9.754, 15.081], [5.726, 10.128, 18.242], [4.073, 6.06, 16.405], [2.433, 6.006, 15.747], [8.125, 5.481, 16.68]]}, "run_times": ["melt and quench of 2 cells with the learned potential PET-MAD, 64 runs (168 atoms): 3,401 to 5,595 s each on 4 vCPUs (AMD EPYC, Intel Xeon).", "r²SCAN relaxation, 128 runs (168 atoms): 415 to 2,333 s each on 16 vCPUs (AMD EPYC, Intel Xeon).", "HSE06 single point, 4 runs (168 atoms): 967 to 1,011 s each on 16 vCPUs (AMD EPYC)."]}